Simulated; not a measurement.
{"title": "A matched pair for the selective deposition of HfO₂: HfCl₄, with C₆H₆ as the inhibitor, on W(110) and on Si₃N₄", "precursor": "HfCl₄ [hafnium tetrachloride]", "inhibitor": "C₆H₆ [benzene]", "co-reactant": "H₂O [water]", "series": ["Selective deposition: each precursor, after C₆H₆ [benzene], on two surfaces. The first is bare W(110), and the second is amorphous Si₃N₄ with 4.3 NH₂ and 4.3 NH per nm²", "Selective deposition: HfCl₄ [hafnium tetrachloride], after each inhibitor, on two surfaces. The first is bare W(110), and the second is amorphous Si₃N₄ with 4.3 NH₂ and 4.3 NH per nm²"], "method": "Plane-wave PAW DFT, on periodic slabs. Learned potentials quenched any glass and proposed the poses and paths, and r²SCAN+rVV10 refined the lowest, so it gives the structures, bond lengths and charges. The other functionals' energies are single points on those structures, with hybrids only where the slab has a gap. A lower pose or path may exist, and only a few sorts of first reaction were searched. On a layer those were up to three sorts at what is left of the surface, and one attack on the inhibitor.", "known_errors": "Such calculations failed our test of whether they predict a measured selectivity. A kinetic rule, which we fixed beforehand, turned their energies into a call of growth on one surface, on the other, or with no selectivity. It was right for 22 of 50 published cases (44%), where always saying “no selectivity” is right for 25. Of the 25 selective cases it got 6 and had 3 backwards, and it called 9 of the other 25 selective. Where all the functionals agreed it was right for 19 of 38. On 24 further cases it got 11, as does that same guess. This tests the slabs, the energies and that rule together, and says nothing of any one energy's accuracy. The simpler comparisons of rates that are given here weren't tested themselves, and neither they nor the methods' agreement should be read as a forecast of whether or where a film grows. Each surface is one small, ideal patch, which is taken to stay as it is. A rate is that of the most reactive site that was found, however scarce, so a face with few such sites can seem as reactive as one with many. Steps, grain boundaries, dirt, later reactions, the precursor's decomposition in the gas and the growth of nuclei are left out, so a ratio of first steps' rates isn't a film's selectivity. This method's transition states missed our check against measurements: r²SCAN+rVV10 put 18 of 19, mostly of small molecules on silicon and metals, lower against the gas than experiments do, and was off by 0.38 eV on average (76% of their mean size, or 3.7 decades in a rate at 250 °C), and rev-vdW-DF2 by 0.30 eV (59%). A second check judged r²SCAN+rVV10's mean errors by pass marks that we fixed beforehand. Its measurements are mostly of small molecules, and its desorptions mostly of weakly bound ones, near 200 K. The 55 free-energy barriers to desorption from metals were 22% off, mostly too high, which passes, but is no better than guessing one value for all (rev-vdW-DF2 was 30% off, mostly too low, and misses). Without Au and Ag r²SCAN+rVV10's error is 32%, which would miss. The 31 on bare oxides and graphite were 18% off, which passes (rev-vdW-DF2 was 29% off, and misses). The 20 prefactors of desorption were 1.5 decades off, mostly too high, which only just passes, but is no better than guessing one value for all. The 16 free-energy barriers to a first reaction on metals were 26% off, mostly too low, which misses (rev-vdW-DF2 was 26% off, mostly too low, and misses). The 14 free-energy barriers to a layer's decomposition on metals were 51% off, mostly too high, which misses, and is no better than guessing one value for all (rev-vdW-DF2 was 50% off, and misses). The worst was four times too high, in a perfect layer that left its fragments no free site, and 3 more layers gave no value. The 10 chances that a precursor reacts at a collision were 4.2 decades off, too high in 8, which misses, and is no better than guessing one value for all (rev-vdW-DF2 was 4.0 decades off, too high in 8, and misses). About half of those references are our estimates from the dose that saturates a face, whereas the calculation is for its best site. The 12 chances that H₂ or CH₄ reacts at a collision with a metal were 1.6 decades off, too high in 12, which passes (rev-vdW-DF2 was 1.0 decades off, too high in 10, and passes). The 43 full layers' densities were 27% off, which misses. On metals the outcome was right for 42 of 43 molecules that react on heating, and 18 of 27 that leave whole, which misses. Another 5 of its slowest cases hadn't ended. No rate was checked for a precursor of Mo, Ru or Hf, on a native oxide, or for any precursor on a layer. The Si₃N₄ slab isn't in its lowest form. The values here count from the slab as it was prepared, unless they say otherwise.", "definitions": "Energies are electronic ones, in eV, with no zero-point term. A binding energy, a top and a reaction energy count from the surface and the molecule apart, and are negative where they lie lower. A reaction's top is its highest saddle, or what stands in for one, and its products may lie higher still. Its barrier is that top above the whole molecule's bound state, as it's given. No barrier was searched between that state and the gas or a path's start, so the desorption barrier is taken as the binding's size. A reaction's values are those of the site where its path was followed, and its product may lie lower at another. A table of the fastest reaction's rates takes each method's own fastest at each temperature. But on a layer each reaction's way in from the gas was followed too, and gives the top where it's the harder step. A layer's loss counts from the intact layer, with any co-reactant apart. It's that of one of the better-held molecules, so a weaker one may go sooner, and the last ones later. A method that has no value for it is given r²SCAN+rVV10's in the fates. Those and the uptakes are a freshly dosed layer's, before any co-reactant. A star marks what is bound to the surface, and ·H a molecule or ligand that has taken up a hydrogen.", "rates": {"about": "Rates are by transition-state theory, from each named method's energies on r²SCAN+rVV10's structures, with a value for each temperature. The spread is the range of the methods' logarithms. rev-vdW-DF2 and optB88-vdW are close kin, so their agreement shows little. Gases are ideal, with their translation, rigid rotation, symmetry number and spin. Calculated vibrations are r²SCAN+rVV10's harmonic ones, of the whole molecule and of the surface's light atoms that it engages. A small imaginary one counts as real, and any under 50 cm⁻¹ is raised to that. Vibrations from the clean face are r²SCAN+rVV10's harmonic ones for the same sort of state without the inhibitor, so they leave out any entropy that crowding takes. Estimated vibrations come from a rule of ours, which turns a gas's rigid motions into soft vibrations and is fitted to calculated ones, so their prefactors are only typical ones. On 919 calculated states, most of them outside that fit, it misses the free energy's thermal part by 12% on average (about 13-fold in a rate at 280 °C), and by far more with bulky ligands, so it's shifted to match a like calculated state where there is one. Every site is taken to cover 0.2 nm², to match the calculated one, to ignore its neighbours and to trap each molecule that strikes it while it's empty. Desorption follows from that by detailed balance. “At once” marks a constant over kT/h, about 10¹³ s⁻¹, where this theory fails and no spread is given. A reaction's rate is how fast an unreacted site is converted for good, if that were its only reaction. A product can fall back until its by-product leaves, or until a further step uses it up, which is assumed to take a second. Only the time that a site spends unreacted is counted, so a rate can exceed that step's. A layer's group that leaves as a molecule counts as lost only once it's in the gas. An H atom that splits off an arriving molecule on a metal is assumed not to return. The rate includes the wait for a molecule, so it can't exceed the collisions, and methods that all reach that limit may still differ on the barrier. Tunnelling, other conformers and a weakly bound molecule's free gliding are left out, so the spread isn't the whole error. These are single steps on an ideal face, and not rates of growth.", "celsius": [150, 250, 350], "pressures_Pa": {"precursor": 10, "inhibitor": 100, "co-reactant": 100}}, "surfaces": {"W(110)": {"is": "bare W(110)", "work_function_eV": {"r²SCAN+rVV10": 4.99}}, "Si₃N₄": {"is": "amorphous Si₃N₄ with 4.3 NH₂ and 4.3 NH per nm²", "note": "This is one patch of 1.2 nm² of one glass, whose sites differ from each other and from other patches'. Its top has tetrahedra that share an edge, which may be unusually reactive.", "slab's_band_edges_from_the_vacuum_eV": {"r²SCAN+rVV10": {"highest_filled": -4.53, "lowest_empty": -0.76}, "HSE06-D3(BJ)": {"highest_filled": -5.15, "lowest_empty": -0.75}}}}, "precursor_on_the_clean_surfaces": {"W(110)": {"cell": "1.13 nm², 64 atoms before the gas, 3×3 k-points and 510 eV", "whole_molecule": {"held_by": "4 bonds between its Hf and the face's W and 3 bonds between its Cl and the face's W", "shortest_distances_Å": {"its Hf to the face's W": 2.76, "its Cl to the face's W": 2.51}, "its_most_stretched_bond": "Hf–Cl, by 10%", "bader_charge_of_the_bound_molecule_e": -0.65, "binding_energy_eV": {"r²SCAN+rVV10": -3.09, "rev-vdW-DF2": -2.74, "optB88-vdW": -2.7, "spread": "0.39 eV (13%)"}, "vibrations": "calculated", "desorption": {"log10_prefactor_per_second_at_250_C": 17.4, "log10_rate_constant_per_second": {"r²SCAN+rVV10": [-18.1, -11.3, -6.7], "rev-vdW-DF2": [-14.0, -8.0, -3.9], "optB88-vdW": [-13.5, -7.6, -3.6], "spread": [4.6, 3.7, 3.1]}}}, "fastest_reaction_by_r²SCAN+rVV10_at_250_C": {"equation": "HfCl₄ → HfCl₃* + Cl*", "doubts": ["Some of these results are doubtful; see the notes after them."], "sort": "scission of its Hf–Cl bond", "lengths_at_its_top_Å": {"Hf–Cl, parting": 3.27}, "bader_charge_of_the_gas's_atoms_at_its_end_e": -1.16, "reaction_energy_eV": {"rev-vdW-DF2": -2.66, "optB88-vdW": -2.48}, "vibrations": "calculated", "log10_prefactor_per_second_at_250_C": 12.2, "notes_on_the_results": {"doubts": ["By r²SCAN+rVV10 at 250 °C its product mostly falls back, so its rate rests on the assumed further step, and would be higher if that is quicker, as when its parts move apart on the metal or one of them desorbs."]}}}, "Si₃N₄": {"cell": "1.16 nm², 105 atoms before the gas, 1×1 k-points and 510 eV", "whole_molecule": {"held_by": "2 bonds between its Hf and the face's N and 1 hydrogen bond between its Cl and the face's H", "shortest_distances_Å": {"its Hf to the face's N": 2.32, "its Cl to the face's H": 2.37}, "its_most_stretched_bond": "Hf–Cl, by 7%", "bader_charge_of_the_bound_molecule_e": -0.2, "binding_energy_eV": {"r²SCAN+rVV10": -2.08, "rev-vdW-DF2": -1.84, "optB88-vdW": -2.03, "HSE06-D3(BJ)": -2.35, "ωB97M-V": -2.29, "spread": "0.51 eV (25%)"}, "vibrations": "calculated", "desorption": {"log10_prefactor_per_second_at_250_C": 17.7, "log10_rate_constant_per_second": {"r²SCAN+rVV10": [-5.6, -1.1, 1.9], "rev-vdW-DF2": [-2.8, 1.1, 3.8], "optB88-vdW": [-5.0, -0.7, 2.3], "HSE06-D3(BJ)": [-8.9, -3.8, -0.3], "ωB97M-V": [-8.2, -3.2, 0.1], "spread": [6.1, 4.9, 4.1]}}}, "fastest_reaction_by_r²SCAN+rVV10_at_250_C": {"equation": "N–H* + HfCl₄ → N–HfCl₃* + HCl", "sort": "exchange of its Cl with the face's N–H", "lengths_at_its_top_Å": {"N–H, parting": 1.52, "Hf–Cl, parting": 4.18, "Hf–N, forming": 2.13}, "reaction_energy_with_the_by_product_in_the_gas_eV": {"r²SCAN+rVV10": -0.81, "rev-vdW-DF2": -0.64, "optB88-vdW": -0.76, "HSE06-D3(BJ)": -1.02, "ωB97M-V": -0.99, "spread": "0.38 eV (47%)"}, "desorption_barrier_of_the_by_product_eV": {"r²SCAN+rVV10": 0.48, "rev-vdW-DF2": 0.44, "optB88-vdW": 0.48, "HSE06-D3(BJ)": 0.49, "ωB97M-V": 0.37, "spread": "0.12 eV (25%)"}, "vibrations": "calculated", "log10_prefactor_per_second_at_250_C": 12.0}}}, "inhibitor_on_the_clean_surfaces": {"W(110)": {"cell": "1.13 nm², 64 atoms before the gas, 3×3 k-points and 510 eV", "whole_molecule": {"held_by": "10 bonds between its C and the face's W", "shortest_distances_Å": {"its C to the face's W": 2.18}, "its_most_stretched_bond": "C–C, by 5%", "bader_charge_of_the_bound_molecule_e": -1.08, "binding_energy_eV": {"r²SCAN+rVV10": -2.93, "rev-vdW-DF2": -2.5, "optB88-vdW": -2.24, "spread": "0.69 eV (24%)"}, "vibrations": "calculated", "desorption": {"log10_prefactor_per_second_at_250_C": 17.4, "log10_rate_constant_per_second": {"r²SCAN+rVV10": [-17.9, -11.1, -6.6], "rev-vdW-DF2": [-12.8, -7.0, -3.1], "optB88-vdW": [-9.6, -4.4, -1.0], "spread": [8.3, 6.7, 5.6]}}}, "fastest_reaction_by_r²SCAN+rVV10_at_250_C": {"equation": "C₆H₆ → C₆H₅* + H*, by C–H scission", "doubts": ["Some of these results are doubtful; see the notes after them."], "sort": "scission of one of its C–H bonds", "lengths_at_its_top_Å": {"C–H, parting": 1.67}, "bader_charge_of_the_gas's_atoms_at_its_end_e": -1.75, "reaction_energy_eV": {"r²SCAN+rVV10": -3.08, "rev-vdW-DF2": -2.61, "optB88-vdW": -2.33, "spread": "0.75 eV (24%)"}, "vibrations": "calculated", "log10_prefactor_per_second_at_250_C": 13.5, "notes_on_the_results": {"doubts": ["By r²SCAN+rVV10 at 250 °C its H could return within a second, so its rate holds only if that H is carried off."]}}}, "Si₃N₄": {"cell": "1.16 nm², 105 atoms before the gas, 1×1 k-points and 510 eV", "whole_molecule": {"held_by": "no bond or hydrogen bond, going by distances", "shortest_distances_Å": {"its C to the face's H": 2.6}, "bader_charge_of_the_bound_molecule_e": -0.01, "binding_energy_eV": {"r²SCAN+rVV10": -0.53, "rev-vdW-DF2": -0.46, "optB88-vdW": -0.6, "HSE06-D3(BJ)": -0.63, "ωB97M-V": -0.59, "spread": "0.17 eV (32%)"}, "vibrations": "calculated", "desorption": {"log10_prefactor_per_second_at_250_C": 15.0, "log10_rate_constant_per_second": {"r²SCAN+rVV10": [10.0, 10.9, 11.6], "rev-vdW-DF2": [10.8, 11.6, 12.2], "optB88-vdW": [9.1, 10.2, 11.0], "HSE06-D3(BJ)": [8.8, 10.0, 10.8], "ωB97M-V": [9.2, 10.3, 11.1], "spread": [2.0, 1.6, 1.4]}}}, "reactions": "None was found, of the sorts that are searched."}}, "inhibitor_layers": {"W(110)": {"form": "a layer of C₆H₅ from C₆H₆, held by C–W bonds (C₆H₆ → C₆H₅* + ½ H₂)", "molecules_in_the_cell": 4, "molecules_per_nm2": 2.7, "height_Å": 2.9, "bonds_to_the_face": {"C–W": {"for_each_molecule": 9.5, "mean_Å": 2.38}}, "share_of_the_face_hidden_from_above": 0.86, "widest_opening_from_above_Å": 1.7, "widest_opening_with_one_missing_Å": 5.2, "energy_of_adding_the_first_eV": {"r²SCAN+rVV10": -2.03, "rev-vdW-DF2": -1.78, "optB88-vdW": -1.59, "spread": "0.44 eV (22%)"}, "loss_by_H₂O": {"equation": "C₆H₅* + H₂O → C₆H₆ + OH*", "doubts": ["Some of these results are doubtful; see the notes after them."], "note": "In r²SCAN+rVV10 its top is crossed far faster than this, and the rate is set by the escape of what leaves.", "reaction_energy_with_the_by_product_adsorbed_eV": {"r²SCAN+rVV10": -0.86, "rev-vdW-DF2": -0.75, "optB88-vdW": -0.78, "spread": "0.11 eV (13%)"}, "reaction_energy_with_the_by_product_in_the_gas_eV": {"r²SCAN+rVV10": 0.58, "rev-vdW-DF2": 0.35, "optB88-vdW": 0.05, "spread": "0.53 eV (91%)"}, "vibrations": "calculated", "log10_rate_per_molecule_per_second": {"r²SCAN+rVV10": [-1.8, -0.3, 0.8], "rev-vdW-DF2": [0.9, 2.0, 2.5], "optB88-vdW": [3.5, 3.1, 2.9], "spread": [5.3, 3.4, 2.1]}, "notes_on_the_results": {"doubts": ["This is of H₂O's binding. The face has rearranged under the bound molecule, in that 5 of its W–C bonds parted. The binding includes that, and no barrier to it was searched for.", "The layer is crowded, in that its weakest molecule gains 0.5 eV less than a lone one in r²SCAN+rVV10. Any one molecule's loss can relieve that, so a fast loss may only thin the layer."]}}}, "Si₃N₄": {"no_layer": "No layer was built, since by r²SCAN+rVV10 the whole molecule leaves within a second even at 100 °C, and no reaction that was found would leave a lasting product within an hour at 1 kPa and up to 400 °C."}}, "precursor_on_a_full_layer": {"W(110)": {"cell": "1.48 nm², with 128 atoms in the slab and its layer, 2×2 k-points and a cutoff of 510 eV", "not_searched": ["No attack on the inhibitor was searched, since none of the usual sorts suits it and this precursor."], "whole_molecule": {"held_by": "bonding of its Hf to an inhibitor's C", "shortest_distances_Å": {"its Hf to an inhibitor's C": 2.65}, "height_of_its_Hf_above_the_undisturbed_layer's_highest_heavy_atom_Å": 2.5, "bader_charge_of_the_bound_molecule_e": -0.1, "binding_energy_eV": {"r²SCAN+rVV10": -0.67, "rev-vdW-DF2": -0.52, "optB88-vdW": -0.68, "spread": "0.16 eV (24%)"}, "vibrations": "estimated", "desorption": {"log10_prefactor_per_second_at_250_C": 18.3, "log10_rate_constant_per_second": {"r²SCAN+rVV10": [11.0, 12.4, "at once"], "rev-vdW-DF2": [12.8, "at once", "at once"], "optB88-vdW": [10.9, 12.3, "at once"], "spread": [1.9, null, null]}}}}}, "precursor_on_a_layer_with_one_molecule_missing": {"W(110)": {"cell": "1.48 nm², with 117 atoms in the slab and its layer, 2×2 k-points and a cutoff of 510 eV", "not_searched": ["No further reaction was searched, since in the learned potential the precursor reacts freely with the face itself."], "whole_molecule": {"held_by": "bonding of its Hf to the face's W and bonding of its Cl to the face's W", "shortest_distances_Å": {"its Cl to the face's W": 2.58, "its Hf to the face's W": 2.66}, "height_of_its_Hf_above_the_undisturbed_layer's_highest_heavy_atom_Å": 0.1, "bader_charge_of_the_bound_molecule_e": -0.69, "binding_energy_eV": {"r²SCAN+rVV10": -2.81, "rev-vdW-DF2": -2.45, "optB88-vdW": -2.54, "spread": "0.36 eV (13%)"}, "vibrations": "estimated", "desorption": {"log10_prefactor_per_second_at_250_C": 18.3, "log10_rate_constant_per_second": {"r²SCAN+rVV10": [-14.5, -8.2, -3.9], "rev-vdW-DF2": [-10.1, -4.7, -1.0], "optB88-vdW": [-11.2, -5.5, -1.7], "spread": [4.4, 3.5, 2.9]}}}}}, "comparison": {"about": "These are calculated steps on ideal slabs, and no forecast of whether or where a film grows, even where the methods agree. A rule that we built on such steps called 22 of 50 published cases of selective deposition rightly (44%), where always saying “no selectivity” gets 25. What follows comes from the same states as the rates above. The precursor's uptake is how often an empty site gains it for at least a second. Where the bound molecule stays that long, every collision is assumed to count, less any that a calculated saddle before that state turns back. Otherwise it's the collisions times the chance of its likeliest reaction that leaves its central atom there. It has a range where a product can fall back or carry that atom off, or where the whole molecule, if it ignored its neighbours, would fill most sites but leaves within a second, as the further step that uses that state up takes a second or no time. Where r²SCAN+rVV10 has a by-product leave within that second, its calculated exit is the further step, and gives no range. By our own criterion the inhibitor stays where a lone molecule takes the layer's form within 100 s at 100 Pa, and then can't return to the gas within a second. A form that loses an H to a metal, or an acidic one to a bare metallic nitride's N or a metal's adsorbed O (whose hop to the metal is assumed), stays instead unless it's over 0.2 eV uphill in free energy, with that H adsorbed or gone as H₂ at 0.1 Pa, and always where we lack the H's energy. The layer is then taken to be complete, unless heat removes one of its molecules, or takes one over the top of a scission on a metal (other than a β hydrogen's), within a second, which may only thin it, and the precursor then has no rate. Nor has it where a form that wouldn't last crosses such a top, or loses one of two fragments other than H, sooner than it returns to the gas. Otherwise, where no form stays the surface is taken to be clean, though a few molecules may still break there, and where only another form does, whose layer wasn't calculated, the precursor has no rate. A layer is full by our own cut-off on what a further molecule gains, and a missing molecule's site is as it was before the inhibitor came. Further bonds, cross-links and reactions of a molecule's leftover ligands are left out, and only a few sorts of loss were searched. A form that has given off a by-product is assumed not to return, though on a hydroxylated oxide it might, by taking a neighbouring OH's proton.", "the_inhibitor's_fate": {"W(110)": {"note": "These leave out its decomposition, which has no calculated rate.", "r²SCAN+rVV10": ["stays unless it decomposes", "stays unless it decomposes", "stays unless it decomposes"], "rev-vdW-DF2": ["stays unless it decomposes", "stays unless it decomposes", "stays unless it decomposes"], "optB88-vdW": ["stays unless it decomposes", "stays unless it decomposes", "stays but may not fill its layer"]}, "Si₃N₄": {"r²SCAN+rVV10": ["doesn't stay", "doesn't stay", "doesn't stay"], "rev-vdW-DF2": ["doesn't stay", "doesn't stay", "doesn't stay"], "optB88-vdW": ["doesn't stay", "doesn't stay", "doesn't stay"], "HSE06-D3(BJ)": ["doesn't stay", "doesn't stay", "doesn't stay"], "ωB97M-V": ["doesn't stay", "doesn't stay", "doesn't stay"]}}, "log10_of_the_precursor's_uptake_on_W(110)_over_that_on_Si₃N₄": {"without the inhibitor": {"r²SCAN+rVV10": [0.0, 0.0, 0.0], "rev-vdW-DF2": [0.0, 0.0, 0.0], "optB88-vdW": [0.0, 0.0, 0.0], "spread": [0.0, 0.0, 0.0]}}, "at_250_C": {"the inhibitor": "By r²SCAN+rVV10, on W(110) the inhibitor stays unless it decomposes, and on Si₃N₄ it doesn't stay. On W(110) H₂O removes a better-held molecule of the layer in about 10^0 s (C₆H₅* + H₂O → C₆H₆ + OH*, +0.6 eV), which may only thin it, as it's crowded. What that leaves can differ from the calculated gap. On W(110) no rate is given for the layer's loss by heat.", "without the inhibitor": "By r²SCAN+rVV10, on W(110) the precursor binds by 3.1 eV and stays, and is assumed to be taken up at every collision, which is an upper limit, as any barrier on its way in is left out. On Si₃N₄ the precursor binds by 2.1 eV and stays, and is assumed to be taken up at every collision, which is an upper limit, as any barrier on its way in is left out. Its calculated uptake is within tenfold on the two by all 3 methods. It's over 1 s⁻¹ on both by all 3 methods."}}}